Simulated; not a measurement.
{"formula": "BaY4Al5", "space_group": "P4/mmm", "property": "electric field gradients and quadrupole couplings", "method": {"name": "r²SCAN", "program": "dft", "known_error": "In our tests on 74 crystals, 83 quadrupole couplings of various elements lay typically 10% from the measured ones, and within 25% four times in five, though small ones can be far off."}, "notes": ["The gradients are for atoms at rest. Vzz is the tensor's principal value of largest size. A coupling is the size of eQVzz/h, for the isotope's tabulated quadrupole moment Q (Stone, IAEA, INDC(NDS)-0833, 2021). A site's number counts its element's sites in the structure's order."], "caution": "Some of these results are doubtful; see the notes after them.", "values": {"sites": {"Ba": {"Vzz_1e21_V_per_m2": -11.5, "asymmetry": 0.0, "isotope": "137Ba", "quadrupole_coupling_size_MHz": 65.7, "highest_NQR_line_MHz": 32.8}, "Y1": {"Vzz_1e21_V_per_m2": 3.22, "asymmetry": 0.0}, "Y2": {"Vzz_1e21_V_per_m2": 0.14, "asymmetry": 0.0}, "Al1": {"Vzz_1e21_V_per_m2": -0.01}, "Al2": {"Vzz_1e21_V_per_m2": -0.11, "asymmetry": 0.0, "Vzz_axis": "along c (towards a neighbouring Al)", "isotope": "27Al", "quadrupole_coupling_size_MHz": 0.376, "highest_NQR_line_MHz": 0.113}, "Al3": {"Vzz_1e21_V_per_m2": 0.34, "asymmetry": 0.0, "Vzz_axis": "along c (towards a neighbouring Al)", "isotope": "27Al", "quadrupole_coupling_size_MHz": 1.22, "highest_NQR_line_MHz": 0.365}}}, "structure": {"cell": {"a": 3.696, "c": 18.595}, "sites": [["Ba", "1a", 0, 0, 0], ["Y", "2g", 0, 0, 0.2173], ["Y", "2g", 0, 0, 0.4056], ["Al", "1d", 0.5, 0.5, 0.5], ["Al", "2h", 0.5, 0.5, 0.1306], ["Al", "2h", 0.5, 0.5, 0.3111]], "relaxed_in": "r²SCAN", "starting_structure": "a guess, made by putting other elements into a known structure and scaling its cell"}, "ground_state": {"method": "r²SCAN", "program": "dft", "energy_above_hull_meV_per_atom": 105, "magnetic_order": "none"}, "notes_on_the_results": {"notes": ["At Al1, a coarser mesh of k-points changes the gradient by 97%.", "At Al2, a coarser mesh of k-points changes the gradient by 10%.", "By Löwdin's projections, Al1's p orbital along the axis of Vzz holds 0.77 electrons, and the two across it 0.78 each on average; Al2's p orbital along the axis of Vzz holds 0.72 electrons, and the two across it 0.73 each on average; Al3's p orbital along the axis of Vzz holds 0.74 electrons, and the two across it 0.78 each on average. These counts move charge from anions to cations, so they compare only between sites with like neighbours, and to about 0.03 electron. In our tests an imbalance of under 0.2 electron followed the gradient poorly.", "At Ba, Y1 and Y2, a coarser mesh of k-points may change the gradient by up to a quarter, or by 0.04 × 10²¹ V/m² where it is small.", "At Al1 the asymmetry comes out as 0.00, with Vzz along c (towards a neighbouring Al), and 27Al's coupling and highest NQR line as 0.02 and 0.006 MHz. Only Vzz is given as a value, and it shows only that the gradient is near zero, since in a metal so small a one may be mostly the k-mesh's noise."]}, "run_times": {"this_property": ["r²SCAN single point with electric field gradients, 2 runs (10 atoms): 8 s (864 k-points) and 10 s (1,452 k-points) on 16 vCPUs (AMD EPYC).", "r²SCAN single point (10 atoms, 507 k-points): 16 s on 4 vCPUs (AMD EPYC).", "Together these used 5.9 vCPU-minutes."]}}